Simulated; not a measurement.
{"formula": "C30H44N2O4", "space_group": "P-1", "property": "relaxed structure and formation energy", "method": {"name": "r²SCAN+rVV10", "program": "dft", "known_error": "On molecular and organic crystals with hydrogen in our tests, none with a Hubbard U, it put 14 formation energies 0.1 eV per atom below their measured enthalpies, and made volumes 5% too small, on average. Its competing phases and elements may have used any of our builds. Put on one zero, their energies agreed within 0.13 meV per atom in nine of ten, but about one magnetic run in fifty ended in another state."}, "notes": ["A learned potential took the relaxation's first steps, and DFT finished it. No distortion of lower symmetry was looked for, except any that an order of spins or orbitals brings, so the crystal may be unstable against one.", "The hull is built from a list of measured and predicted phases of these elements, in the same method. Most of those were relaxed by a learned potential and then loosely by DFT, which in a few left the potential's cell as it was.", "The formation energy leaves out zero-point energy, which matters with so much hydrogen.", "The cohesive energy is relative to free atoms, and not to free molecules.", "An organic compound can lie far above the hull and still keep, since its bonds change only over high barriers.", "The groups are judged by their atoms' distances, and leave out bonds to metals.", "A label such as C1 counts that element's sites, in the structure's order.", "The formation energy is relative to graphite, H₂ molecules, O₂ molecules and N₂ molecules.", "Our list of phases has no other structure of this formula, so none was compared.", "In a crystal of molecules, the gap in r²SCAN+rVV10 was typically 35 to 45% narrower than by G₀W₀ in our tests."], "values": {"formation_energy_eV_per_atom": -0.187, "energy_above_hull_meV_per_atom": 132, "cohesive_energy_eV_per_atom": 4.62, "band_gap_eV": 2.25, "gap_is_direct": false, "least_direct_gap_eV": 2.31, "density_g_per_cm3": 1.28, "volume_Å3_per_atom": 8.07, "magnetic_order": "none", "covalent_groups_of_non_metals_per_formula_unit": {"C30H44N2O4": 1}, "dimensions_of_bonding": 0, "is_polar": false, "nearest_neighbours_Å": {"H–O": 1.01, "C–H": 1.08, "C–N": 1.3, "C–O": 1.34, "C–C": 1.38}, "neighbours": {"C1 and C5": "1 O at 1.34 to 1.35 Å and 2 C at 1.39 to 1.42 Å", "C2, C3, C7, C8, C14 and C15": "2 H at 1.09 to 1.10 Å (106° apart) and 2 C at 1.51 to 1.53 Å (C–C–C 112 to 114°)", "C4, C6 and C11": "1 H at 1.08 to 1.09 Å and 2 C at 1.38 to 1.40 Å (C–C–C 119 to 122°)", "C9": "3 C (1 at 1.40, 1 at 1.42 and 1 at 1.43 Å)", "C10": "3 H at 1.09 Å and 1 C at 1.52 Å", "C12": "2 H at 1.10 Å (109° apart), 1 O at 1.44 Å and 1 C at 1.51 Å (O–C–C 107°)", "C13": "1 H at 1.09 Å, 1 N at 1.30 Å and 1 C at 1.43 Å (N–C–C 121°)", "H1, H2, H3, H5, H6, H7, H8, H9, H10, H11, H12, H13, H14, H15, H16, H17, H18, H19, H20, H21 and H22": "1 C at 1.08 to 1.10 Å", "H4": "1 O at 1.01 Å, facing 1 N at 1.64 Å (O–H···N 149°)", "O1": "1 H at 1.01 Å and 1 C at 1.34 Å", "O2": "2 C at 1.35 and 1.44 Å (119° apart)", "N": "1 C at 1.30 Å and 1 N at 1.36 Å (C–N–N 115°)"}, "lowest_mixture_of_other_formulas": [{"formula": "CH4", "space_group": "I-43m", "share_of_atoms": 0.469, "formation_energy_eV_per_atom": -0.258, "structure_is_from": "the Materials Project"}, {"formula": "C", "share_of_atoms": 0.281}, {"formula": "NH3·H2O", "space_group": "Pbca", "share_of_atoms": 0.175, "formation_energy_eV_per_atom": -0.675}, {"formula": "H2O", "space_group": "R-3", "share_of_atoms": 0.075, "formation_energy_eV_per_atom": -1.067, "structure_is_from": "the Materials Project"}], "energy_above_that_mixture_meV_per_atom": 132}, "structure": {"cell": {"a": 5.489, "b": 10.999, "c": 10.903, "alpha": 91.71, "beta": 92.22, "gamma": 100.83}, "sites": [["C", "2i", 0.0169, 0.2404, 0.4634], ["C", "2i", 0.0275, 0.6688, 0.8881], ["C", "2i", 0.0226, 0.7825, 0.9706], ["C", "2i", 0.0957, 0.0509, 0.2999], ["C", "2i", 0.1256, 0.9594, 0.6376], ["C", "2i", 0.1633, 0.8657, 0.5555], ["C", "2i", 0.2146, 0.4252, 0.1129], ["C", "2i", 0.2157, 0.5421, 0.1913], ["C", "2i", 0.243, 0.2534, 0.4009], ["C", "2i", 0.2607, 0.8788, 0.9703], ["C", "2i", 0.2751, 0.1565, 0.3202], ["C", "2i", 0.2952, 0.1572, 0.7351], ["C", "2i", 0.4323, 0.3615, 0.4196], ["C", "2i", 0.4614, 0.6338, 0.1893], ["C", "2i", 0.4632, 0.7509, 0.2674], ["H", "2i", 0.0121, 0.247, 0.9355], ["H", "2i", 0.0654, 0.6981, 0.7942], ["H", "2i", 0.0643, 0.587, 0.1584], ["H", "2i", 0.1249, 0.3983, 0.5423], ["H", "2i", 0.1353, 0.1759, 0.0592], ["H", "2i", 0.1276, 0.9777, 0.2377], ["H", "2i", 0.1821, 0.625, 0.9189], ["H", "2i", 0.1375, 0.1991, 0.7055], ["H", "2i", 0.1767, 0.5182, 0.2863], ["H", "2i", 0.2547, 0.4509, 0.0183], ["H", "2i", 0.2533, 0.9597, 0.0298], ["H", "2i", 0.2628, 0.1215, 0.827], ["H", "2i", 0.2954, 0.9115, 0.8776], ["H", "2i", 0.3337, 0.8769, 0.5066], ["H", "2i", 0.3109, 0.7958, 0.2363], ["H", "2i", 0.3674, 0.3808, 0.1452], ["H", "2i", 0.4209, 0.8402, 1.0018], ["H", "2i", 0.3873, 0.4113, 0.7777], ["H", "2i", 0.3966, 0.6318, 0.6299], ["H", "2i", 0.4478, 0.1655, 0.2731], ["H", "2i", 0.4285, 0.7264, 0.3622], ["H", "2i", 0.4999, 0.6575, 0.094], ["O", "2i", 0.0263, 0.6699, 0.4592], ["O", "2i", 0.3153, 0.0569, 0.6512], ["N", "2i", 0.4036, 0.4509, 0.4952]], "relaxed_in": "r²SCAN+rVV10", "before_relaxation": {"source": "a measured one from the Crystallography Open Database", "space_group": "P-1", "cell": {"a": 5.614, "b": 11.065, "c": 11.24, "alpha": 92.49, "beta": 91.83, "gamma": 101.21}, "sites": [["C", "2i", 0.0141, 0.2405, 0.4624], ["C", "2i", 0.0232, 0.6676, 0.8854], ["C", "2i", 0.0239, 0.7813, 0.9663], ["C", "2i", 0.0914, 0.0504, 0.3043], ["C", "2i", 0.1266, 0.9591, 0.6367], ["C", "2i", 0.1636, 0.8649, 0.5574], ["C", "2i", 0.2156, 0.4258, 0.1157], ["C", "2i", 0.2198, 0.543, 0.1931], ["C", "2i", 0.2374, 0.2528, 0.4037], ["C", "2i", 0.2598, 0.8763, 0.9665], ["C", "2i", 0.2691, 0.1556, 0.326], ["C", "2i", 0.2956, 0.158, 0.7322], ["C", "2i", 0.4274, 0.3612, 0.4235], ["C", "2i", 0.4624, 0.634, 0.1922], ["C", "2i", 0.4651, 0.7518, 0.2685], ["H", "2i", 0.0056, 0.2454, 0.9489], ["H", "2i", 0.0551, 0.694, 0.8014], ["H", "2i", 0.0877, 0.584, 0.1641], ["H", "2i", 0.115, 0.4012, 0.5454], ["H", "2i", 0.1162, 0.1784, 0.0602], ["H", "2i", 0.1175, 0.9849, 0.2494], ["H", "2i", 0.16, 0.6265, 0.9126], ["H", "2i", 0.1617, 0.1968, 0.7055], ["H", "2i", 0.1865, 0.5203, 0.2765], ["H", "2i", 0.2494, 0.4491, 0.0325], ["H", "2i", 0.2489, 0.948, 0.022], ["H", "2i", 0.2645, 0.1294, 0.8127], ["H", "2i", 0.2873, 0.9054, 0.8842], ["H", "2i", 0.309, 0.8729, 0.5175], ["H", "2i", 0.3352, 0.7917, 0.2391], ["H", "2i", 0.349, 0.3856, 0.1447], ["H", "2i", 0.3982, 0.8379, 0.9936], ["H", "2i", 0.4051, 0.4068, 0.7778], ["H", "2i", 0.412, 0.6332, 0.6209], ["H", "2i", 0.419, 0.162, 0.2864], ["H", "2i", 0.4314, 0.7301, 0.3506], ["H", "2i", 0.4968, 0.6561, 0.1083], ["O", "2i", 0.0319, 0.6694, 0.4617], ["O", "2i", 0.317, 0.0564, 0.6515], ["N", "2i", 0.4004, 0.4513, 0.4958]]}}, "measured": ["Measured at 110 K: a = 5.614 Å, b = 11.065 Å, c = 11.240 Å, α = 92.49°, β = 91.83° and γ = 101.21° (Journal of Materials Chemistry, 2003; COD 7204656). The relaxed volume is 5.6% smaller. In the measured cell, the relaxed fractional coordinates put every atom but H within 0.08 Å of its measured place, and every H within 0.23 Å. A measured place of H is often rough, above all where it was found with X-rays, which hardly see H and put it too near the atom that it is bonded to."], "notes_on_the_results": {"notes": ["Its volume ends 6% smaller than in the measured structure from which it began. The calculation leaves out thermal and zero-point expansion.", "The strongest bonds, judged by their lengths, form separate C₃₀H₄₄O₄N₂ groups, and the shortest contact between those is H–H at 2.22 Å. Between atoms other than H it is C–O at 3.26 Å.", "No moments survive from a start with parallel spins.", "The band gap is indirect, from the zone-boundary point k = (0.5, 0, −0.5) to the zone-boundary point k = (0, 0.5, 0). The least direct gap lies at the zone-boundary point k = (0.5, 0, −0.5). Here k is in the reciprocal axes of the conventional cell."]}, "run_times": {"relaxation_and_ground_state": ["The learned potential PET-MAD, first guess at the structure, which DFT may not use (80 atoms): 49 s on 4 vCPUs (Intel Xeon).", "r²SCAN+rVV10 single point (80 atoms, 16 k-points, spin-polarised): 11 s on 16 vCPUs (AMD EPYC).", "r²SCAN+rVV10 relaxation, 3 runs (80 atoms): from 18 s (20 k-points, 2 steps) to 48 s (16 k-points, 13 steps) on 16 vCPUs (Intel Xeon), summing to 1.8 min.", "r²SCAN+rVV10 single point with band energies, 3 runs (80 atoms, 20 k-points): from 22 s (bands at 15 k-points) to 36 s (bands at 45 k-points) on 16 vCPUs, summing to 86 s.", "Together these used 58 vCPU-minutes."]}}